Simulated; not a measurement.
{"formula": "Zr2PdCu2", "space_group": "P4/mbm", "property": "optical response and colour of a metal", "method": {"name": "r²SCAN", "program": "dft", "known_error": "In our tests on 21 metals, its reflectance near 633 nm missed the measured one by 4 percentage points in the median, but by 19 to 28 in copper, TiN and AuAl₂, and in an earlier test by 38 in VN."}, "notes": ["The spectrum is that of independent particles, without local fields or spin–orbit coupling. The free electrons' damping isn't calculated, but taken as 0.1 eV. The transitions between bands are smeared by 0.1 eV, and their lifetimes, which would smooth peaks and dips, are left out.", "A reflectance is a flat surface's at normal incidence, and the colour is that of its mirror reflection in daylight. They and ε are means over polarisations. The film is free-standing and has that mean ε, and the sunlight is AM1.5G. The sphere is far smaller than the wavelength, and a value for a range is a mean over photon energy. The dip is the lowest clear local minimum from 390 to 750 nm, and its place is only rough.", "r²SCAN puts the filled d bands of Cu too high, so any transitions from them begin too low, in a true metal by some tenths of an eV.", "The lowest plasmon is taken as the first energy at which ε₁ rises through zero with an ε₂ under 2, or under 5 if that zero is sharp. The strongest peak of energy loss can lie far higher. Over 8 eV ε₁ often grazes zero, so the plasmon can be many eV wide, and another zero could have counted. Its energy hasn't been tested against measurement."], "structure": {"cell": {"a": 6.912, "c": 3.497}, "sites": [["Zr", "4g", 0.1749, 0.6749, 0], ["Pd", "2b", 0, 0, 0.5], ["Cu", "4h", 0.3756, 0.8756, 0.5]], "relaxed_in": "r²SCAN", "starting_structure": "a calculated one from the Alexandria database"}, "values": {"unscreened_plasma_energy_of_free_electrons_eV": 3.65, "least_unscreened_plasma_energy_over_polarisations_eV": 3.0, "polarisation_of_plasmon_and_onset": "along c", "lowest_plasmon_eV": 14.59, "interband_onset_eV": null, "reflectance_percent": {"450 nm": 47, "550 nm": 41, "633 nm": 52, "650 nm": 53}, "permittivity_at_633_nm": {"ε1": -1.2, "ε2": 16}, "dip_in_reflectance": {"wavelength_nm": 520, "reflectance_percent": 41}, "interband_ε2": {"0.5 eV": 65, "0.75 eV": 38, "1 eV": 26, "1.25 eV": 16, "1.5 eV": 19, "2 eV": 15, "3 eV": 17, "5 eV": 9.0}, "plasmonic_quality_−ε1/ε2_at_633_nm": 0.07, "colour_CIELAB": {"L*": 72, "a*": 9, "b*": -2, "C*": 9}, "sunlight_absorbed_by_an_opaque_piece_percent": 45, "daylight_through_a_10_nm_film_percent": 33, "width_of_hyperbolic_range_eV": 0.0, "absorption_of_a_small_sphere_in_water_um2_per_um3": {"400 to 700 nm": 14, "700 to 1350 nm": 6.4}, "mean_interband_ε2_from_800_to_2500_nm": 30}, "ground_state": {"method": "r²SCAN", "program": "dft", "energy_above_hull_meV_per_atom": 64, "magnetic_order": "none"}, "notes_on_the_results": {"notes": ["The free electrons' plasma energy is 3.65 eV (3.0 across c and 4.7 along c). The plasmon is given for light polarised along c, where the crystal conducts best. That polarisation's ε₁ first rises through zero at 2.11 eV, but with an ε₂ of 10 that is too damped to count as a plasmon. The lowest zero that is sharp, or has little loss, is the plasmon at 14.59 eV.", "Up to 8 eV, the mean ε₂ of the transitions between bands has a local peak of 18 at 3.1 eV. For light polarised along c, the ε₂ of the transitions between bands is already over 1 at 0.3 eV, the lowest energy that is looked at, so no onset is given. A clear window, in which it stays under 1 just above the plasmon, is looked for only where the plasmon lies under 5 eV.", "At 633 nm, depending on the polarisation, it reflects 53% across c and 51% along c, a contrast of 2 points.", "Between 0.5 and 5 eV, a small sphere of it in water absorbs with its most prominent peak at 2.14 eV, where its cross-section for each volume is 17 μm² per μm³ and ε is 0.55 + 10i for the polarisation that absorbs most. By 5 eV that cross-section has risen further, to 59. The sphere's plasmon needs ε₁ near −3.5 and a small ε₂.", "From 1.18 eV to 1.93 eV, ε₁ is negative for one polarisation and positive for another, and that is the widest of several such stretches. But to count as hyperbolic it has to be larger in size than ε₂ in both, and no such range is 0.05 eV wide. Within that stretch it comes nearest at 1.43 eV, where ε is 6.8 + 19i across c and −6.2 + 17i along c."]}, "run_times": {"this_property": ["r²SCAN single point with independent-particle optics (10 atoms, 350 k-points, 175-point k-mesh for the optics, 164 bands, k·p interpolation between the k-points): 1.9 min on 4 vCPUs (Intel Xeon)."]}}